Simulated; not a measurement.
{"formula": "Fe2Si2O7", "space_group": "P2_1/c", "property": "magnetic ground state among collinear orders", "method": {"name": "r²SCAN+U (U = 2.5 eV on Fe)", "program": "dft", "known_error": "On oxides and halides with a U in our tests, it told rightly whether a magnet has a net moment or is an antiferromagnet in 158 of 184, missed measured ordered moments by 0.3 μB on average, and gave an order to 10 of 11 that really have none. Its competing phases and elements may have used any of our builds. Put on one zero, their energies agreed within 0.13 meV per atom in nine of ten, but about one magnetic run in fifty ended in another state."}, "notes": ["The moments are spins alone, and a site's is that within a sphere whose radius is about 0.4 of its atom's shortest bond.", "A label such as Fe1 counts that element's sites, in the structure's order.", "In our tests on oxides, the gap in r²SCAN with a U missed measured ones by 0.5 eV on average, and was about as often too wide as too narrow."], "caution": "Some of these results are doubtful; see the notes after them.", "values": {"magnetic_order": "antiferromagnetic", "kind_of_order_is_decided_in_this_method": true, "net_moment_μB_per_formula_unit": 0.0, "site_moments_μB": {"Fe1": [3.81, -3.81], "Fe2": [3.8, -3.8], "O2": [0.16, -0.16], "O5": [0.04, -0.04], "O6": [0.16, -0.16], "O7": [0.15, -0.15]}, "list_of_orders": [{"order": "the ground state's order (spins opposed in all of the Fe1–Fe1 pairs at 3.05 Å, all of the Fe1–Fe2 pairs at 3.39 Å, all of the Fe2–Fe2 pairs at 4.14 Å and none of the Fe1–Fe2 pairs at 6.28 Å)", "energy_meV_per_magnetic_atom": -44}, {"order": "spins opposed in all of the Fe1–Fe1 pairs at 3.05 Å, all of the Fe1–Fe2 pairs at 3.39 Å, all of the Fe2–Fe2 pairs at 4.14 Å and all of the Fe1–Fe2 pairs at 6.28 Å", "energy_meV_per_magnetic_atom": -43}, {"order": "spins opposed in none of the Fe1–Fe1 pairs at 3.05 Å, all of the Fe1–Fe2 pairs at 3.39 Å, all of the Fe2–Fe2 pairs at 4.14 Å and half of the Fe1–Fe2 pairs at 6.28 Å", "energy_meV_per_magnetic_atom": -43}, {"order": "parallel spins", "energy_meV_per_magnetic_atom": 0}]}, "structure": {"cell": {"a": 5.191, "b": 12.852, "c": 10.658, "beta": 110.75}, "sites": [["Fe", "4e", 0.0795, 0.0526, 0.3896], ["Fe", "4e", 0.4076, 0.0038, 0.1721], ["Si", "4e", 0.1583, 0.6319, 0.4008], ["Si", "4e", 0.3471, 0.639, 0.9357], ["O", "4e", 0.1473, 0.5767, 0.0004], ["O", "4e", 0.1604, 0.1118, 0.1228], ["O", "4e", 0.2103, 0.7475, 0.8714], ["O", "4e", 0.2241, 0.5637, 0.2812], ["O", "4e", 0.3237, 0.5504, 0.8198], ["O", "4e", 0.3464, 0.1515, 0.4584], ["O", "4e", 0.369, 0.5958, 0.5441]], "relaxed_in": "r²SCAN+U (U = 2.5 eV on Fe)", "starting_structure": "a calculated one from the Open Quantum Materials Database"}, "ground_state": {"method": "r²SCAN+U", "program": "dft", "energy_above_hull_meV_per_atom": 124}, "notes_on_the_results": {"notes": ["By their coarse meshes of k-points, the list's energies can be several meV off.", "Spins are opposed in all of the Fe1–Fe1 pairs at 3.07 Å and in all of the Fe1–Fe2 pairs at 3.39 Å.", "This is the lowest state found from 56 collinear starts. The list's distances and energies, per Fe, are from rougher runs with fewer k-points, on the structure relaxed from parallel spins. With the two compared states relaxed and with the full k-points, this state lies 46 meV per Fe below parallel spins. The list leaves out further states, from −43 up."]}}